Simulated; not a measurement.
{"formula": "Pd3SnO6", "space_group": "Cmmm", "property": "relaxed structure and formation energy", "method": {"name": "r²SCAN", "program": "dft", "known_error": "On oxides and halides in our tests, it missed measured formation enthalpies by 0.07 eV per atom and volumes by 1% on average. Its competing phases and elements may have used any of our builds. Put on one zero, their energies agreed within 0.13 meV per atom in nine of ten, but about one magnetic run in fifty ended in another state."}, "notes": ["A learned potential took the relaxation's first steps, and DFT finished it. No distortion of lower symmetry was looked for, except any that an order of spins or orbitals brings, so the crystal may be unstable against one.", "The values with spin–orbit coupling rest on a further run, with no atom moved and the spins started along c. All the others leave it out.", "The hull is built from a list of measured and predicted phases of these elements, in the same method. Most of those were relaxed by a learned potential and then loosely by DFT, which in a few left the potential's cell as it was.", "In our tests the cohesive energies of 22 transition metals missed by 0.4 eV per atom on average, and a compound carries its elements' errors in proportion.", "The states at the Fermi level are averaged over about 0.1 eV.", "A label such as Pd1 counts that element's sites, in the structure's order.", "The formation energy is relative to fcc Pd (ferromagnetic in r²SCAN, unlike the real metal; the moments lower that metal by about 10 meV per Pd atom), grey Sn and O₂ molecules.", "Our list of phases has no other structure of this formula, so none was compared.", "Without a U, r²SCAN can turn an insulating oxide or halide with moments into a metal.", "r²SCAN can give a metal moments that are too large, or that the real one lacks, and can choose the wrong order."], "values": {"formation_energy_eV_per_atom": -0.819, "energy_above_hull_meV_per_atom": 114, "cohesive_energy_eV_per_atom": 4.08, "band_gap_eV": 0.0, "states_at_fermi_level_per_eV_per_atom": 0.35, "unenhanced_sommerfeld_coefficient_mJ_per_K2_per_mol_of_atoms": 0.83, "density_g_per_cm3": 7.58, "volume_Å3_per_atom": 11.69, "magnetic_order": "antiferromagnetic", "kind_of_order_is_decided_in_this_method": true, "net_moment_μB_per_formula_unit": 0.0, "formation_energy_with_spin_orbit_eV_per_atom": -0.819, "band_gap_with_spin_orbit_eV": 0.0, "states_at_fermi_level_with_spin_orbit_per_eV_per_atom": 0.34, "dimensions_of_bonding": 3, "is_polar": false, "nearest_neighbours_Å": {"Pd–O": 1.97, "Sn–O": 2.15}, "neighbours": {"Pd1": "4 O at 1.97 Å [PdO₄ square, angles 80 to 100°]", "Pd2": "6 O (2 at 2.09 and 4 at 2.10 Å)", "Sn": "8 O (4 at 2.15 and 4 at 2.35 Å) [SnO₈ cube]", "O1": "2 Pd at 2.09 Å and 2 Sn at 2.15 Å", "O2": "3 Pd (1 at 1.97 and 2 at 2.10 Å) and 1 Sn at 2.35 Å"}, "shortest_distances_of_other_pairs_Å": {"Pd–Pd": 3.34, "Sn–Sn": 3.34, "Pd–Sn": 3.48}, "lowest_mixture_of_other_formulas": [{"formula": "Pd2O3", "space_group": "Cmmm", "share_of_atoms": 0.5, "formation_energy_eV_per_atom": -0.51, "structure_is_from": "OQMD"}, {"formula": "SnO2", "space_group": "P4_2/mnm", "share_of_atoms": 0.3, "formation_energy_eV_per_atom": -1.869, "structure_is_from": "the Materials Project"}, {"formula": "PdO", "space_group": "P4_2/mmc", "share_of_atoms": 0.2, "formation_energy_eV_per_atom": -0.586, "structure_is_from": "the Materials Project"}], "energy_above_that_mixture_meV_per_atom": 114}, "structure": {"cell": {"a": 6.995, "b": 10.01, "c": 3.34}, "sites": [["Pd", "2a", 0, 0, 0], ["Pd", "4f", 0.25, 0.25, 0.5], ["Sn", "2b", 0.5, 0, 0], ["O", "4j", 0, 0.3648, 0.5], ["O", "8p", 0.2162, 0.1258, 0]], "relaxed_in": "r²SCAN", "before_relaxation": {"source": "a calculated one from the Alexandria database", "space_group": "Cmmm", "cell": {"a": 6.958, "b": 10.071, "c": 3.486}, "sites": [["Pd", "2a", 0, 0, 0], ["Pd", "4f", 0.25, 0.25, 0.5], ["Sn", "2b", 0.5, 0, 0], ["O", "4j", 0, 0.3603, 0.5], ["O", "8p", 0.2174, 0.1275, 0]]}}, "notes_on_the_results": {"notes": ["Through its 4 O, Pd1 shares edges with 2 Sn, and corners with 8 Pd (Pd–O–Pd 118°). Through its 6 O, Pd2 shares edges with 2 Pd and 4 Sn, and corners with 6 Pd (Pd–O–Pd 113 to 118°). Through its 8 O, Sn shares edges with 10 Pd and 2 Sn."]}, "run_times": {"relaxation_and_ground_state": ["The learned potential PET-MAD, first guess at the structure, which DFT may not use (10 atoms): 11 s on 4 vCPUs (AMD EPYC).", "r²SCAN single point, 9 runs (10 atoms): from 7 s (240 k-points, light settings) to 14 s (288 k-points, spin-polarised, light settings) on 4 vCPUs (AMD EPYC), summing to 1.7 min.", "r²SCAN single point, 10 runs (spin-polarised): from 7 s (20 atoms, 5×5×5 k-mesh, light settings) to 32 s (20 atoms, 384 k-points) on 16 vCPUs (AMD EPYC), summing to 2.4 min.", "r²SCAN relaxation, 2 runs (spin-polarised, 6 steps): 15 s (10 atoms, 324 k-points) and 28 s (20 atoms, 162 k-points) on 16 vCPUs (AMD EPYC).", "r²SCAN single point with band energies (20 atoms, 384 k-points, bands at 198 k-points, spin-polarised): 45 s on 16 vCPUs (AMD EPYC).", "r²SCAN single point with density of states (20 atoms, 72 k-points, 576-point k-mesh for the density of states, spin-polarised): 18 s on 16 vCPUs (AMD EPYC).", "r²SCAN+SOC single point with density of states (20 atoms, 72 k-points, 576-point k-mesh for the density of states): 70 s on 16 vCPUs (AMD EPYC).", "Together these used 93 vCPU-minutes."]}}